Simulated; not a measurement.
{"formula": "Ca3Zn3Si", "space_group": "C2/m", "property": "plasma frequency and Fermi velocity", "method": {"name": "r²SCAN", "program": "The DFT code and BoltzTraP2 26.3.1", "known_error": "In our tests on 28 metals, its plasma frequencies missed the measured ones by 13% in the median and were mostly too high, most of all in the magnets Fe and FeSn, at 1.7 and 2.6 times the measured."}, "notes": ["BoltzTraP2 interpolated the bands from 4591 irreducible k-points. The sums over the Fermi surface are at 300 K, without spin–orbit coupling. The plasma frequency is Drude's, unscreened. All electrons are taken to have one mean free path λ, which isn't calculated. Correlations that make electrons heavier are left out."], "values": {"plasma_frequency_eV": 3.05, "rms_fermi_velocity_1e5_m_per_s": 3.96, "resistivity_times_mean_free_path_1e-16_ohm_m2": 23.0, "lowest_plasma_frequency_eV": 2.07, "highest_plasma_frequency_eV": 3.72, "resistivity_times_mean_free_path_along_best_axis_1e-16_ohm_m2": 15.7, "resistivity_times_mean_free_path_along_worst_axis_1e-16_ohm_m2": 48.2}, "structure": {"cell": {"a": 10.655, "b": 4.272, "c": 15.043, "beta": 108.4}, "sites": [["Ca", "4i", 0.043, 0, 0.392], ["Ca", "4i", 0.1033, 0, 0.9184], ["Ca", "4i", 0.2609, 0, 0.2376], ["Zn", "4i", 0.3598, 0, 0.4628], ["Zn", "4i", 0.401, 0, 0.9228], ["Zn", "4i", 0.4409, 0, 0.7633], ["Si", "4i", 0.2518, 0, 0.6107]], "relaxed_in": "r²SCAN", "starting_structure": "a calculated one from the Alexandria database"}, "ground_state": {"method": "r²SCAN", "program": "dft", "energy_above_hull_meV_per_atom": 67, "magnetic_order": "none"}, "notes_on_the_results": {"notes": ["The plasma frequency is 3.72 eV along b, 3.12 at 12° from the normal to the ab plane and 2.07 at 12° from a, with a root mean square of 3.05. On their own k-mesh, these sums have 0.53 states per eV and atom at the Fermi level.", "The resistivity times λ is 15.7 × 10⁻¹⁶ Ω m² along b, 21.6 at 11° from the normal to the ab plane and 48.2 at 11° from a, with a harmonic mean of 23.0."]}, "run_times": {"this_property": ["r²SCAN single point with band energies, 10 runs (14 atoms, 144 k-points): from 14 s (bands at 64 k-points) to 2.1 min (bands at 2,295 k-points) on 16 vCPUs (AMD EPYC), summing to 8.4 min.", "BoltzTraP2, band interpolation and Boltzmann transport, 4 runs (14 atoms, 7 bands): from 3 s (64 irreducible k-points) to 11 s (1,564 irreducible k-points) on 4 vCPUs (Intel Xeon), summing to 21 s.", "BoltzTraP2, band interpolation and Boltzmann transport (14 atoms, 7 bands, 4,591 irreducible k-points): 48 s on 32 vCPUs (AMD EPYC).", "Together these used 2.7 vCPU-hours."]}}